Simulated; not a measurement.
{"formula": "C12H20CuN10O6", "space_group": "P-1", "property": "effective masses", "method": {"name": "r²SCAN+rVV10 without spin–orbit coupling or phonons, as the bare bands' conductivity masses, averaged over each edge's carriers at 300 K", "program": "The DFT code and BoltzTraP2 26.3.1"}, "notes": ["A carrier's mass is the harmonic mean over directions.", "The distance to the next band is the least at one k-point, among the states within 0.1 eV of the edge.", "A density-of-states mass is that of one band with both spins which would hold as many carriers.", "The moments are held in their order, which a real crystal may have lost at 300 K. Another order, even of nearly the same energy, can halve or double a heavy mass.", "Values are capped at 50 mₑ. A heavier mass is only rough, and the interpolation's noise can make it far too light.", "Coordinates of k are in the reciprocal axes of the conventional cell.", "The remaining notes are on the crystal's structure and ground state.", "Without a U, the gap in r²SCAN+rVV10 of a compound with moments on an open d shell can be several times too narrow.", "r²SCAN+rVV10 can choose the wrong magnetic order, or give one to a crystal that really has none."], "caution": "Some of these results are doubtful; see the notes after them.", "structure": {"cell": {"a": 5.32, "b": 9.178, "c": 9.26, "alpha": 74.36, "beta": 77.36, "gamma": 86.46}, "sites": [["Cu", "1a", 0, 0, 0], ["C", "2i", 0.0231, 0.3732, 0.1847], ["C", "2i", 0.1363, 0.2987, 0.0718], ["C", "2i", 0.1929, 0.7077, 0.7292], ["C", "2i", 0.367, 0.3433, 0.947], ["C", "2i", 0.3838, 0.6745, 0.5997], ["C", "2i", 0.3911, 0.9362, 0.7695], ["O", "2i", 0.0462, 0.1413, 0.575], ["O", "2i", 0.1157, 0.3484, 0.6315], ["O", "2i", 0.1733, 0.8107, 0.2162], ["N", "2i", -0.0003, 0.8236, 0.9115], ["N", "2i", 0.0024, 0.7716, 0.3374], ["N", "2i", 0.2027, 0.8274, 0.7903], ["N", "2i", 0.3349, 0.0243, 0.861], ["N", "2i", 0.3938, 0.0608, 0.3355], ["H", "2i", 0.0845, 0.4766, 0.201], ["H", "2i", 0.2496, -0.0123, 0.3456], ["H", "2i", 0.3105, 0.5825, 0.5672], ["H", "2i", 0.3349, 0.3271, 0.84], ["H", "2i", 0.3507, 0.1332, 0.4026], ["H", "2i", 0.4067, 0.4626, 0.9279], ["H", "2i", 0.4189, 0.7718, 0.4996], ["H", "2i", 0.4795, 0.0976, 0.8465], ["H", "2i", 0.43, 0.3613, 0.3704], ["H", "2i", 0.4621, 0.7214, 0.0267]], "relaxed_in": "r²SCAN+rVV10", "starting_structure": "a measured one from the Crystallography Open Database"}, "values": {"electron_mass_mₑ": "over 50", "electron_masses_by_direction_mₑ": {"at 27° from [10−1]": "over 50", "at 12° from [110]": "over 50", "at 21° from [101]": "over 50"}, "electron_density_of_states_mass_mₑ": 18, "effective_density_of_conduction_states_at_300_K_per_cm3": 2e+21, "conduction_bottom_at": "zone-boundary point k = (0.5, 0.5, 0.5)", "distance_to_the_next_conduction_band_of_its_spin_eV": 1.15, "distance_to_the_conduction_bottom_of_the_other_spin_eV": 1.16, "hole_mass_mₑ": 19, "hole_masses_by_direction_mₑ": {"at 25° from [10−1]": 9.3, "at 14° from [110]": 20, "at 11° from [1−11]": "over 50"}, "hole_density_of_states_mass_mₑ": 8.9, "effective_density_of_valence_states_at_300_K_per_cm3": 6.7e+20, "valence_top_at": "zone-boundary point k = (0.5, 0, 0)", "distance_to_the_next_valence_band_of_its_spin_eV": 0.27, "distance_to_the_valence_top_of_the_other_spin_eV": 0.28}, "ground_state": {"method": "r²SCAN+rVV10", "program": "dft", "energy_above_hull_meV_per_atom": 328, "magnetic_order": "ferromagnetic", "kind_of_order_is_decided_in_this_method": false}, "notes_on_the_results": {"notes": ["Electrons, whose edge lies at the zone-boundary point k = (0.5, 0.5, 0.5): 700 mₑ at 27° from [10−1], 1200 at 12° from [110] and 7500 at 21° from [101], with a harmonic mean of 1200. Their density-of-states mass, that of one band with both spins which would hold as many carriers as all their valleys do, is 18.4 mₑ. At the edge's own wavevector, the next band of its spin lies 1.18 eV higher. Among the states within 0.1 eV of the edge, that vertical distance falls to about 1.15 eV. The other spin's edge lies about 1.16 eV higher.", "Holes, whose edge lies at the zone-boundary point k = (0.5, 0, 0): 9.28 mₑ at 25° from [10−1], 19.7 at 14° from [110] and 1000 at 11° from [1−11], with a harmonic mean of 18.8. Their density-of-states mass, that of one band with both spins which would hold as many carriers as all their valleys do, is 8.93 mₑ. At the edge's own wavevector, the next band of its spin lies 0.38 eV lower. Among the states within 0.1 eV of the edge, that vertical distance falls to about 0.27 eV. The other spin's edge lies about 0.28 eV lower.", "HSE06 puts the conduction bottom at zone-boundary point k = (0.5, 0.5, 0), so the electrons' masses may differ from these.", "HSE06 puts the valence top at zone-boundary point k = (0.5, 0.5, 0), so the holes' masses may differ from these.", "The gap of these bands, 2.00 eV, is well under HSE06's, 4.25, but HSE06 can overstate the gaps of such compounds, so either may be the nearer.", "The remaining notes are on the crystal's structure and ground state.", "Its volume ends 8% smaller than in the measured structure from which it began. The calculation leaves out thermal and zero-point expansion.", "The magnetic order is undecided, since the lowest states are too close to rank with confidence."], "on_the_method": {"known_error": "We have no test on magnets or on crystals of molecules or on bands as narrow as its electrons' and holes', whose masses depend strongly on the functional, and whose real carriers often hop as small polarons."}}, "run_times": {"this_property": ["r²SCAN+rVV10 single point with band energies, 5 runs (49 atoms, 96 k-points, spin-polarised): from 53 s (bands at 1 k-point) to 2.4 min (bands at 310 k-points) on 16 vCPUs (Intel Xeon), summing to 8.6 min.", "BoltzTraP2, band interpolation and Boltzmann transport (49 atoms, 8 bands, 338 irreducible k-points): 3 s on 4 vCPUs (AMD EPYC).", "Together these used 2.3 vCPU-hours."]}}